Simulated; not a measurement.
{"formula": "NiIr5S8", "space_group": "F-43m", "property": "magnetic ground state among collinear orders", "method": {"name": "r²SCAN", "program": "dft", "known_error": "On metals of V to Ni other than oxides and halides in our tests, it told rightly whether a magnet has a net moment or is an antiferromagnet in 82 of 96, made strong magnets' net moments 14% too large on average, and gave moments to 13 of 22 that have no magnetic order. Its competing phases and elements may have used any of our builds. Put on one zero, their energies agreed within 0.13 meV per atom in nine of ten, but about one magnetic run in fifty ended in another state."}, "notes": ["The values leave out spin–orbit coupling."], "values": {"magnetic_order": "none", "kind_of_order_is_decided_in_this_method": true, "net_moment_μB_per_formula_unit": 0.0}, "structure": {"cell": {"a": 9.768}, "sites": [["Ni", "4a", 0, 0, 0], ["Ir", "4c", 0.25, 0.25, 0.25], ["Ir", "16e", 0.6272, 0.6272, 0.6272], ["S", "16e", 0.3841, 0.3841, 0.3841], ["S", "16e", 0.8695, 0.8695, 0.8695]], "relaxed_in": "r²SCAN", "starting_structure": "a calculated one from the Alexandria database"}, "ground_state": {"method": "r²SCAN", "program": "dft", "energy_above_hull_meV_per_atom": 80}, "notes_on_the_results": {"notes": ["Weak moments appear on a coarse mesh of k-points, but not on the finest."]}}